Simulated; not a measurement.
{"formula": "SbSiTe3", "space_group": "R-3", "property": "point defect", "of": {"defect": "I on Te's site"}, "method": {"name": "r²SCAN+rVV10 supercell at one k-point, searched from several starting structures in PBEsol, corrected for its size, and set against HSE06's band edges", "program": "VASP 6.6.1, with our DFT code for the band edges and the permittivity, and pydefect 0.10.1 for the correction", "known_error": "Twenty donors' levels were 0.15 eV from measured ones on average, but the seven deeper than 0.1 eV were 0.4 off and the worst 1.4; formation energies were 0.5 eV off for Schottky and Frenkel pairs, nearly all in halides, and a like calculation of neutral oxygen vacancies was 0.8 eV off."}, "notes": ["Charges from +1 to −1 were calculated, in a supercell of 50 atoms whose images lie 11.0 Å apart. There, at one mean-value k-point, away from Γ, VASP relaxed nine defect structures with PBEsol, and then, with r²SCAN+rVV10, the best at each charge that the defect held. A relaxation stops, often at its first step in the second functional, once it is predicted to gain under 4 meV more in the first or 8 meV in the second, and that gain is counted. One that runs out of steps may have up to 50 meV left. The size correction (after Kumagai and Oba) uses a static permittivity of 11 to 45 by axis.", "I₂ is taken as no richer than at 1000 K and 1 bar, and all else is at 0 K.", "Only the nearest neighbours are listed, so longer bonds may be left out.", "The remaining notes are on the crystal's structure and ground state.", "Without spin–orbit coupling, a narrow gap in r²SCAN+rVV10 of a compound of Sb, Te, Hg or Tl can be too wide as well as too narrow.", "With spin–orbit coupling a gap in r²SCAN+rVV10 is usually too narrow, so it needn't be nearer the real one than the gap without."], "caution": "Some of these results are doubtful; see the notes after them.", "values": {"host_band_gap_eV": 0.92, "stable_charges": null, "transition_levels": [{"charges": "+1/0", "above_valence_band_eV": null, "below_conduction_band_eV": null}, {"charges": "0/-1", "above_valence_band_eV": null, "below_conduction_band_eV": null}], "formation_energy_with_fermi_level_at_valence_band_top_eV": {"+1": 0.84, "0": null, "-1": 2.51}, "formation_energy_with_fermi_level_in_mid_gap_eV": null, "growth_for_these_energies": {"favours_the_defect": "most", "chemical_potentials_from_elements_at_0_K_eV": {"I": -1.06, "Te": -0.23}, "in_equilibrium_with": ["I₂ gas at 1000 K and 1 bar", "elemental Sb", "elemental Si"]}, "unpaired_electrons": {"+1": 0, "0": 1, "-1": 0}}, "structure": {"cell": {"a": 7.204, "c": 21.642}, "sites": [["Sb", "6c", 0, 0, 0.1666], ["Si", "6c", 0, 0, 0.4468], ["Te", "18f", -0.0001, 0.3321, 0.5904]], "relaxed_in": "r²SCAN+rVV10", "starting_structure": "a calculated one from the Open Quantum Materials Database"}, "ground_state": {"method": "r²SCAN+rVV10", "program": "our DFT code", "energy_above_hull_meV_per_atom": 0, "magnetic_order": "none"}, "notes_on_the_results": {"notes": ["Aligned by the mean electrostatic potential, HSE06's valence-band top lies 0.14 eV below r²SCAN+rVV10's, and its conduction-band bottom 0.08 eV above r²SCAN+rVV10's, whose gap is 0.71 eV with the supercell's settings. These values leave out spin–orbit coupling, which narrows the ground state's gap by 0.22 eV. Unless it is said below, a deep level stays put while those edges move, so its depth changes by that edge's shift.", "The charges' crossing (+1/−1) lies 0.84 eV above the valence-band top.", "At a charge of +1, it has 1 Si at 2.56 Å, where Te had 1 Si at 2.52 Å. At a charge of −1, it has 1 Si at 3.02 Å and 2 Sb at 3.03 to 3.19 Å, where Te had 1 Si at 2.52 Å and 2 Sb at 3.10 Å, and lies 0.6 Å off the site, and 2 Si atoms have moved 0.8 to 0.9 Å off their sites. At a charge of 0 the defect has the localised electron. 37% of its orbital is on one Sb, with 22% on one Te and 8% on one I nearby. The Sb's 5 bonds to Te, of 2.91 to 3.12 Å, change by between −0.05 and +0.39 Å, and its bond to I, of 3.46 Å, lengthens by 0.17 Å.", "These further numbers aren't settled. The distortion that traps the electron costs 0.44 eV, so that its light would peak at 0.39 eV.", "At a charge of 0 the electron is loosely trapped. In our tests such ones came out up to 1.1 eV deeper than in HSE06, so that charge's energy and levels aren't settled. That charge may be the lowest in mid-gap, so the energy there isn't settled.", "These numbers aren't settled, and are only for information. The charges that came out stable are +1, 0 and −1. With the Fermi level at the valence-band top, the formation energy came out at 1.67 eV at a charge of 0. A localised carrier's energy is from an orbital of the distorted cell without it, and moves with its band edge from r²SCAN to HSE06. Counted from the valence-band top, the runs put the level (+1/0) at 0.83 eV and the level (0/−1) at 0.85 eV. In mid-gap the formation energy came out at 1.30 eV."]}, "run_times": {"this_property": ["Our DFT code, r²SCAN single point, 2 runs (10 atoms): 11 s (32 k-points) and 14 s (5×5×5 k-mesh) on 4 vCPUs (Intel Xeon).", "Our DFT code, r²SCAN single point with band energies, 5 runs (10 atoms): from 12 s (4×4×4 k-mesh, bands at 4 k-points) to 41 s (81 k-points, bands at 90 k-points) on 4 vCPUs (Intel Xeon), summing to 1.7 min.", "Our DFT code, HSE06 single point with band energies (10 atoms, 4×4×4 k-mesh, bands at 2 k-points): 79 s on 16 vCPUs (AMD EPYC).", "Our DFT code, r²SCAN DFPT Γ-point phonons, permittivity and Born charges with their ground state (10 atoms, 5×5×5 k-mesh, further k-points of its own for the field's response): 8.8 min on 4 vCPUs (Intel Xeon 6975P-C).", "pydefect, finite-size charge corrections, 22 runs: 2 to 6 s each on 4 vCPUs (AMD EPYC), summing to 62 s.", "Its runs, timed or not, include those on the perfect crystal, and any on an element, but not those behind its hull of competing phases."]}}